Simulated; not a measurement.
{"formula": "CsPbCl3", "space_group": "Pnma", "property": "dielectric response", "method": {"name": "r²SCAN perturbation theory for the field, and r²SCAN+rVV10 finite displacements for the vibrations, at 0 K", "program": "dft", "known_error": "In our tests of r²SCAN on salts of Pb or Bi, without spin–orbit coupling, the static permittivity was typically 17% from the measured one and up to 68% (12 crystals), and no electronic permittivity under 10 was compared with a measurement."}, "notes": ["The indices and the reflectance, at normal incidence, hold well below the gap and above the vibrations, and the polarisability is by Clausius and Mossotti's relation. A single permittivity is a mean over directions, and the single index and the reflectance follow from the mean electronic permittivity. The principal indices are listed lowest first, and the birefringence is their spread.", "Tensors have x along a and y in the plane of a and b, and a Born tensor is that of the atom at its site's listed position, with a row for each direction of the field. An element's sites are numbered in the structure's order.", "The listed frequencies are harmonic, at Γ and transverse, with each degenerate set given once. Stability away from Γ wasn't calculated.", "The remaining notes are on the crystal's structure and ground state.", "Without spin–orbit coupling, the gap in r²SCAN+rVV10 of a halide of Tl or Pb is typically about 10% too narrow.", "With spin–orbit coupling a gap in r²SCAN+rVV10 is usually too narrow, so it needn't be nearer the real one than the gap without."], "structure": {"cell": {"a": 8.013, "b": 11.23, "c": 7.682}, "sites": [["Cs", "4c", 0.0592, 0.25, 0.4824], ["Pb", "4a", 0, 0, 0], ["Cl", "4c", 0.4925, 0.25, 0.5655], ["Cl", "8d", 0.2011, 0.5343, 0.6971]], "relaxed_in": "r²SCAN+rVV10", "starting_structure": "a calculated one from the Open Quantum Materials Database"}, "values": {"static_permittivity": 15.5, "electronic_permittivity": 3.52, "ionic_permittivity": 12.0, "refractive_index": 1.88, "principal_refractive_indices": [1.858, 1.879, 1.893], "birefringence": 0.035, "reflectance_below_the_gap": 0.093, "electronic_polarisability_Å3_per_formula_unit": 18.8, "static_permittivity_tensor": [[15.8, 0, 0], [0, 15.8, 0], [0, 0, 14.8]], "electronic_permittivity_tensor": [[3.53, 0, 0], [0, 3.58, 0], [0, 0, 3.45]], "born_charges_e": [{"site": "Cs", "mean": 1.28, "tensor": [[1.27, 0, 0.09], [0, 1.31, 0], [0.08, 0, 1.27]]}, {"site": "Pb", "mean": 3.72, "tensor": [[3.81, -0.02, -0.34], [-0.02, 3.78, -0.25], [0.29, 0.35, 3.58]]}, {"site": "Cl1", "mean": -1.69, "tensor": [[-0.73, 0, -0.05], [0, -3.51, 0], [-0.02, 0, -0.82]]}, {"site": "Cl2", "mean": -1.66, "tensor": [[-2.17, 0.06, 1.28], [0.04, -0.79, -0.01], [1.31, -0.03, -2.02]]}], "infrared_active_frequencies_cm-1": [31, 32, 33, 44, 46, 47, 60, 61, 65, 70, 71, 80, 81, 81, 87, 92, 103, 107, 108, 108, 109, 111, 113, 114, 128], "permittivity_that_each_adds": [0.1, 0.0, 0.22, 0.08, 0.06, 0.01, 0.19, 0.14, 0.28, 0.0, 0.39, 0.36, 0.05, 0.29, 0.49, 0.16, 0.01, 0.97, 0.82, 0.92, 0.37, 2.28, 1.98, 1.75, 0.04], "other_optical_frequencies_cm-1": [27, 33, 35, 37, 37, 45, 49, 51, 51, 53, 56, 57, 58, 75, 76, 78, 85, 95, 101, 106, 106, 110, 110, 112, 115, 121, 203, 204, 205, 237, 243, 251], "highest_polar_longitudinal_frequency_cm-1": 221}, "measured": ["Measured on CsPbCl3 (phase not stated): static permittivity 14.37 (300 K, 100 kHz to 1 MHz)."], "ground_state": {"method": "r²SCAN+rVV10", "program": "dft", "energy_above_hull_meV_per_atom": 10, "magnetic_order": "none"}, "notes_on_the_results": {"notes": ["Of the 12.0 that the ions add to the mean permittivity, 2.28 comes from the vibration at 111 cm⁻¹ (kinetic energy 73% Cl and 27% Pb), 1.98 from that at 113 cm⁻¹ (75% Cl and 24% Pb) and 1.75 from that at 114 cm⁻¹ (60% Cl and 39% Pb). The lowest vibration that adds 0.1 or more is at 33 cm⁻¹ (69% Cs, 16% Pb and 15% Cl), and adds 0.22. The polar vibrations' mean frequency, weighted by what each adds and taken over inverse squares, is 91 cm⁻¹. That leaves out those under 33 cm⁻¹, which together add only 0.10.", "The lowest optical vibration's kinetic energy is 60% Pb, 21% Cl and 18% Cs, and the highest one's 100% Cl.", "The structure's symmetry forbids piezoelectricity."]}, "run_times": {"this_property": ["r²SCAN+rVV10 finite-difference Γ-point phonons with their ground state (20 atoms, 24 k-points): 2.5 min on 16 vCPUs (Intel Xeon).", "r²SCAN DFPT permittivity and Born charges with their ground state (20 atoms, 24 k-points, 100-point k-mesh for the density and further k-points of its own for the field's response): 71 s on 16 vCPUs (AMD EPYC).", "Together these used 58 vCPU-minutes."]}}